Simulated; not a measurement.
{"formula": "AgSnO(PO4)", "space_group": "C2/c", "property": "point defect", "of": {"defect": "Ag on Sn's site"}, "method": {"name": "r²SCAN supercell at one k-point, searched from several starting structures in PBEsol, corrected for its size, and set against HSE06's band edges", "program": "VASP 6.6.1, with our DFT code for the band edges and the permittivity, and pydefect 0.10.1 for the correction"}, "notes": ["Charges from +1 to −3 were calculated, in a supercell of 80 atoms whose images lie 10.3 Å apart. There, at one mean-value k-point, away from Γ, VASP relaxed 19 defect structures with PBEsol, and then, with r²SCAN, the best at each charge that the defect held. A relaxation stops, often at its first step in the second functional, once it is predicted to gain under 4 meV more in the first or 8 meV in the second, and that gain is counted. One that runs out of steps may have up to 50 meV left. The size correction (after Kumagai and Oba) uses a static permittivity of 8.1 to 11.5 by axis.", "Where Ag has a partly filled d or f shell, its levels are less sure, since r²SCAN misplaces such a shell.", "The remaining notes are on the crystal's structure and ground state.", "r²SCAN puts Cu's and Ag's filled d levels too high, so such a compound's gap is typically 0.8 to 1.5 eV too narrow, and can close."], "caution": "Some of these results are doubtful; see the notes after them.", "structure": {"cell": {"a": 6.944, "b": 8.795, "c": 7.253, "beta": 116.1}, "sites": [["Ag", "4e", 0, 0.3363, 0.25], ["Sn", "4a", 0, 0, 0], ["P", "4e", 0, 0.6818, 0.25], ["O", "4e", 0, 0.0827, 0.25], ["O", "8f", 0.0905, 0.2173, 0.6317], ["O", "8f", 0.1779, 0.4233, 0.9006]], "relaxed_in": "r²SCAN", "starting_structure": "a calculated one from the Alexandria database"}, "values": {"host_band_gap_eV": 3.19, "stable_charges": null, "transition_levels": [{"charges": "0/-1", "above_valence_band_eV": null, "below_conduction_band_eV": null}, {"charges": "-1/-2", "above_valence_band_eV": null, "below_conduction_band_eV": null}], "formation_energy_with_fermi_level_at_valence_band_top_eV": {"0": null, "-1": null, "-2": 5.27, "-3": 8.59}, "formation_energy_with_fermi_level_in_mid_gap_eV": null, "growth_for_these_energies": {"chemical_potentials_from_elements_at_0_K_eV": {"Ag": 0.0, "Sn": -3.84}, "in_equilibrium_with": ["the phases into which the crystal would decompose, in its place", "elemental Ag", "solid SnO₂ from the Materials Project", "solid Ag₃PO₄ (structure by analogy)", "solid AgSn₂(PO₄)₃ (structure by analogy)"]}, "unpaired_electrons": {"0": null, "-1": 0, "-2": 1}}, "ground_state": {"method": "r²SCAN", "program": "our DFT code", "energy_above_hull_meV_per_atom": 30, "magnetic_order": "none"}, "notes_on_the_results": {"notes": ["Aligned by the mean electrostatic potential, HSE06's valence-band top lies 0.94 eV below r²SCAN's, and its conduction-band bottom 0.35 eV above r²SCAN's, whose gap is 1.91 eV with the supercell's settings. These values leave out spin–orbit coupling, which narrows the ground state's gap by 0.06 eV. Unless it is said below, a deep level stays put while those edges move, so its depth changes by that edge's shift.", "At a charge of 0 the hole has a wide orbital made of the band's own states, so that hole's energy is counted from the valence-band top, and moves with it from r²SCAN to HSE06.", "At a charge of −2, with one unpaired electron and 51% of the atoms' spin on one Ag, it has 4 O at 2.04 to 2.27 Å, where Sn had 6 O at 1.95 to 2.13 Å (of which 2 O are now 2.52 Å away). At a charge of −1, it has 4 O at 1.98 to 2.18 Å, where Sn had 6 O at 1.95 to 2.13 Å (of which 2 O are now 2.46 Å away). At a charge of 0, with one unpaired electron and 35% of the atoms' spin on two Ag, it has 4 O at 1.98 to 2.17 Å, where Sn had 6 O at 1.95 to 2.13 Å (of which 2 O are now 2.46 Å away).", "By these energies the crystal can't form from O₂ at 1000 K and 1 bar (−1.10 eV for O), so, of the growths that its competing phases allow, the one that needs the least of that gas is taken, whether or not it is the best. These energies put the crystal 30 meV per atom above its competing phases of other formulas, so it is taken as level with them, which narrows the chemical potentials' range or fixes them.", "The following capture's numbers are only for information, and aren't settled, since the energy of one of its two charges isn't. At a charge of −2 the defect can capture a hole from the valence-band top, which frees 2.00 eV. The energy that the atoms then give to phonons is uncertain, since before they move the captured carrier may lie partly in a band, so it isn't given, and nor is what follows from it. Any error in HSE06's gap passes into these energies. Transitions within Ag's own d or f shells weren't calculated. The hole is taken from its band's edge, though by this method it first traps itself in this crystal, by 0.87 eV, which would lower the zero-phonon line by as much.", "This method gives each carrier all of its band edge's move from r²SCAN to HSE06, or none of it, though a carrier may really take a part. Carriers that several atoms near the defect share are given none, which may leave the calculated state too low at a charge of +1, 0 and −1. So the energy at a charge of +1, 0 or −1 turns on that, and isn't settled. That leaves the list of stable charges, the formation energy in mid-gap and the levels (0/−1) and (−1/−2) unsettled.", "These numbers aren't settled, and are only for information. In mid-gap the formation energy came out at 1.67 eV.", "With the Fermi level near enough to the conduction-band bottom its energy is below zero, so it would form until it had pushed the Fermi level back.", "The size correction reaches 2.0 eV, so the energy at a charge of −3 is less sure. Each charge's spin was chosen at a k-point that splits degenerate levels, and in PBEsol unless another came close there, so a higher one may be the true one. Only the nearest neighbours are listed, so longer bonds may be left out. HSE06 often makes so wide a gap too narrow, by a few tenths of an eV or, in the widest, by over 2 eV, so levels may lie further from one edge or both than is given, and one just inside the true gap may be missed. The edges' error also passes into the formation energies of charged states, and of those with a shallow or localised carrier.", "At some charges this defect may be lower with a carrier that traps itself beside it, since such a trap wasn't sought at every charge. So the values that this is likeliest to change aren't given, and the others are for the structures that were found."], "on_the_method": {"known_error": "This sort of defect wasn't checked systematically, but donors' levels deeper than 0.1 eV were 0.4 eV from measured ones on average, and anion vacancies' 0.6 eV; formation energies were 0.5 eV off for Schottky and Frenkel pairs, nearly all in halides, and a like calculation of neutral oxygen vacancies was 0.8 eV off."}}, "run_times": {"this_property": ["Our DFT code, r²SCAN single point (16 atoms, 48 k-points): 16 s on 4 vCPUs (Intel Xeon).", "Our DFT code, HSE06 single point with band energies (16 atoms, 48 k-points, bands at 2 k-points): 29 s on 16 vCPUs (AMD EPYC).", "Our DFT code, r²SCAN single point with band energies (16 atoms, 100 k-points, bands at 4 k-points): 20 s on 4 vCPUs (Intel Xeon).", "Our DFT code, r²SCAN DFPT Γ-point phonons, permittivity and Born charges with their ground state (16 atoms, 84 k-points, further k-points of its own for the field's response): 1.9 min on 16 vCPUs (Intel Xeon).", "pydefect, finite-size charge corrections, 22 runs: 2 to 3 s each on 4 vCPUs (AMD EPYC), summing to 56 s.", "Its runs, timed or not, include those on the perfect crystal, and any on an element, but not those behind its hull of competing phases."]}}